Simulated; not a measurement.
{"formula": "Sm2SnS5", "space_group": "Pbam", "property": "orbital make-up of the electronic states", "method": {"name": "r²SCAN, with Löwdin's projections of the states", "program": "our DFT code", "known_error": "In our tests on 61 crystals, our DFT code and VASP agreed within 0.05 eV on a centre and 1 point on a share nine times in ten, but another choice of orbitals often changes a share by 10 to 60% of itself, and typically moves a centre by 0.1 eV, or by 0.3 for an early metal's d and 0.7 for a metal's p."}, "notes": ["Our DFT code projects the states on free atoms' orbitals, made orthogonal by Löwdin's method, and our own script averages over energy, so counts and shares are approximate.", "A shell's centre is the mean energy of the middle 80% of its filled states, over all its element's atoms, and its marks are the means around their 10% and 90% points. Its count includes its share of the bonds, so a formally empty shell has one too.", "Energies are from the valence-band top, and states are counted down to −17 eV. A shell may have gaps between its marks, so its centre is a mean and needn't be a level. Weight in a distant band can pull a mark far out, and the centre too.", "The shares of the highest filled and the lowest empty state are means over any states that are degenerate with them. Those within 0.3 eV can differ, since a flatter band nearby can outweigh that state.", "The rest of the states lies in shells that aren't named, such as most elements' outer s, or in no orbital, as between the atoms. Most metals' empty p shells aren't projected on, so their neighbours' counts and shares take in part of that weight.", "The d shell of Sm is wide enough to take in part of the neighbours' states, so its weight in the filled states can be too high.", "These states are calculated without spin–orbit coupling, which would split Sn 5p.", "The remaining notes are on the crystal's structure and ground state.", "Sm is calculated as trivalent, with its 4f electrons held in the core, so their moment and levels are left out. Its PAW file is pslibrary's, regenerated with an added f projector that was set by agreement with VASP.", "Sm's empty 4f level may really lie below the conduction band, and narrow the gap.", "The ground state's values with spin–orbit coupling are our DFT code's without it, plus the changes that VASP finds in r²SCAN, since our DFT code can't add it with our PAW files that hold 4f electrons in the core."], "caution": "The crystal's structure or ground state is in some doubt; see the notes after the results.", "structure": {"cell": {"a": 7.835, "b": 11.414, "c": 3.867}, "sites": [["Sm", "4g", 0.0356, 0.327, 0], ["Sn", "2b", 0, 0, 0.5], ["S", "2d", 0, 0.5, 0.5], ["S", "4g", 0.1711, 0.0912, 0], ["S", "4h", 0.1709, 0.8057, 0.5]], "relaxed_in": "r²SCAN", "starting_structure": "a calculated one from the Materials Project"}, "values": {"filled_shells": {"Sm 5d": {"electrons_per_atom": 1.8, "centre_eV": null, "lower_mark_eV": null, "upper_mark_eV": -1.5}, "Sn 5s": {"electrons_per_atom": 1.2, "centre_eV": -8.19, "lower_mark_eV": -13.8, "upper_mark_eV": -5.0}, "Sn 5p": {"electrons_per_atom": 1.9, "centre_eV": null, "lower_mark_eV": null, "upper_mark_eV": -2.3}, "S 3p": {"electrons_per_atom": 4.7, "centre_eV": -2.59, "lower_mark_eV": -4.8, "upper_mark_eV": -0.9}}, "shares_within_0.3_eV_of_the_valence_band_top_percent": {"S 3p": 89, "Sm 5d": 6, "Sn 5p": 1, "the rest": 3}, "shares_within_0.3_eV_of_the_conduction_band_bottom_percent": {"Sn 5s": 34, "S 3p": 32, "Sm 5d": 22, "Sn 5p": 1, "the rest": 10}, "shares_of_the_highest_filled_state_percent": {"S 3p": 92, "Sm 5d": 5, "the rest": 2}, "shares_of_the_lowest_empty_state_percent": {"Sn 5s": 39, "S 3p": 27, "Sm 5d": 22, "the rest": 13}}, "ground_state": {"method": "r²SCAN", "program": "our DFT code", "energy_above_hull_meV_per_atom": 0, "magnetic_order_without_4f_moments": "none"}, "notes_on_the_results": {"notes": ["Part of Sm 5d lies far down, among the s bands, which pull its lower mark down to −11.9 eV, and can pull its centre too, which comes out at −3.79 eV, so neither is given as a value.", "Part of Sn 5p lies far down, among the s bands, which pull its lower mark down to −13.0 eV, and can pull its centre too, which comes out at −6.27 eV, so neither is given as a value.", "The remaining notes are on the crystal's structure and ground state.", "The ground state's band edges weren't searched for again with spin–orbit coupling, so its gap with that may be too wide.", "In r²SCAN, a gap as narrow as this crystal's is often half the real one, or less."]}, "run_times": {"this_property": ["Our DFT code, r²SCAN single point with density of states (16 atoms, 96 k-points, 490-point k-mesh for the density of states): 28 s on 16 vCPUs (AMD EPYC)."]}}